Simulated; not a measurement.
{"material": "amorphous Al₆₆Mg₃₄ oxide", "family": "amorphous high-κ oxides", "design": {"base": "Al", "second": "Mg", "second_percent": 34, "third": null, "third_percent": 0, "fourth": null, "fourth_percent": 0, "nitrogen": 0}, "nominal_atomic_percent": {"Al": 28.33, "Mg": 14.59, "O": 57.08}, "method": "One cell of this glass, which learned potentials quenched from the melt and DFT then relaxed. One cell's values scatter about the glass's. Springs kept the hot anions from pairing. So fast a quench leaves more disorder than a real glass has, and the composition may really crystallise or unmix. VASP then calculated the cells in r²SCAN+rVV10 at one k-point, without spin. A cell counts as relaxed if no force is over 0.15 eV/Å. A learned potential proposes how the ions follow a strain or a field, and directions in which it slides are pinned. That can leave one cell's modulus a fifth too high. The moduli are Voigt's averages, an upper bound. Neighbours are counted within 1.32 times the cation's usual distance to its three nearest anions, and their means are over the cations. The mean bond length averages each kind of bond's median. The formation energy is from the elements' crystals and molecules, whose runs had their own cutoff and k-meshes, with no correction. The electrons' responses are plain r²SCAN's. The spectrum is of independent electrons on a finer mesh, with the empty bands raised by HSE06's shift. Tauc's line is fitted where α is 30,000 to 200,000 per cm, and no gap is given where it ends well below the cells' lowest transitions. The index is at 633 nm, from ε∞ in a finite field, with that spectrum's dispersion.", "check_against_measurements": {"summary": "Against measurements on dense films and bulk glasses of oxides and oxynitrides, this method's mean error, and its root-mean-square error in a change, were: density 1% low and 5% (45 cases); Young's modulus 18% low and 21% (29 cases); index 1% high and 3% (34 cases); dielectric constant κ 3% low and 37% (76 cases); Tauc gap 13% low and 23% (31 cases, and 1 with no value). Over amorphous materials of all sorts, they were 1% high and 2% for 50 bond lengths, and 1% high and 13% for 53 coordination numbers. No formation energy or thermal conductivity was compared.", "properties": {"density": {"bar": "met", "least_change_taken_as_resolved": "12%"}, "Young's modulus": {"bar": "missed, with an error in a change of 21% (23% among films), against a bar of 11% and 64% for predicting no change", "least_change_taken_as_resolved": "26%"}, "refractive index": {"bar": "missed, with an error in a change of 4.1% among films, against a bar of 3.5% and 19% for predicting no change", "least_change_taken_as_resolved": "7%"}, "dielectric constant κ": {"bar": "missed, with an error in a change of 37% (45% among films), against a bar of 15% and 90% for predicting no change", "least_change_taken_as_resolved": "57%"}, "Tauc gap": {"bar": "missed, with an error in a change of 23%, against a bar of 9% and 39% for predicting no change", "least_change_taken_as_resolved": "26%"}, "mean bond length": {"bar": "missed, with an error in a change of 2.7% among films, against a bar of 2% and 22% for predicting no change", "least_change_taken_as_resolved": "4%"}, "mean coordination number": {"bar": "missed, with an error in a change of 13% (15% among films), against a bar of 10% and 69% for predicting no change", "least_change_taken_as_resolved": "17%"}}}, "atoms_in_the_cell": {"Al": 28, "Mg": 15, "O": 57}, "density_g_per_cm3": 3.102, "youngs_modulus_gpa": 136.536, "mean_coordination": 4.581, "mean_bond_length_angstrom": 1.885, "formation_energy_ev_per_atom": -3.14, "bulk_modulus_gpa": 115.248, "shear_modulus_gpa": 52.411, "failures": [], "structure_from_the_learned_potential": {"cubic_cell_side_angstrom": 10.293, "positions_angstrom": {"Al": [[3.55, 3.211, 6.936], [0.678, 3.694, 4.028], [8.948, 1.741, 9.344], [8.243, 7.951, 6.611], [7.643, 4.0, 0.634], [3.302, 6.227, 3.768], [8.306, 5.377, 4.867], [5.132, 7.928, 8.16], [2.997, 2.418, 9.826], [7.441, 2.514, 5.606], [6.474, 2.751, 8.059], [7.435, 5.244, 7.911], [1.93, 0.467, 4.814], [0.996, 0.243, 0.188], [3.157, 8.263, 5.632], [4.519, 9.411, 2.909], [3.289, 2.765, 3.719], [4.173, 7.203, 0.801], [8.419, 6.89, 2.323], [0.266, 3.162, 1.165], [2.218, 8.186, 8.877], [0.102, 2.139, 6.613], [7.326, 9.632, 2.223], [2.846, 4.51, 1.573], [0.138, 9.271, 2.802], [9.985, 6.79, 8.522], [1.407, 5.254, 6.19], [5.284, 1.889, 1.714]], "Mg": [[6.421, 10.282, 7.622], [2.918, 0.222, 7.546], [8.116, 2.274, 2.99], [7.032, 6.804, 10.219], [1.013, 6.683, 1.239], [4.742, 5.562, 6.502], [4.931, 4.876, 9.429], [5.166, 10.075, 10.146], [8.345, 9.165, 9.721], [8.16, 10.186, 4.89], [5.121, 1.037, 5.022], [6.035, 4.655, 3.085], [0.337, 9.278, 6.786], [0.315, 7.25, 4.602], [5.905, 7.587, 4.712]], "O": [[3.322, 4.11, 10.207], [7.299, 1.322, 8.865], [9.567, 0.282, 10.098], [9.255, 8.415, 8.049], [4.198, 3.412, 2.332], [8.989, 1.607, 5.689], [2.101, 8.446, 7.114], [6.165, 1.642, 6.629], [10.088, 7.452, 2.651], [10.065, 2.366, 8.246], [0.89, 3.535, 5.819], [2.992, 6.347, 1.904], [2.336, 4.424, 3.543], [6.804, 4.042, 9.399], [7.867, 8.215, 1.231], [6.918, 1.38, 4.238], [3.479, 10.114, 5.495], [4.337, 0.927, 3.074], [9.015, 2.95, 0.353], [8.516, 6.054, 9.051], [4.875, 5.658, 4.382], [3.737, 7.394, 9.349], [6.472, 0.51, 1.293], [10.033, 5.303, 4.477], [4.628, 9.711, 8.201], [6.565, 8.562, 9.174], [1.467, 1.986, 0.473], [6.96, 9.047, 6.21], [7.799, 6.242, 6.369], [6.676, 3.144, 1.843], [4.385, 1.576, 0.199], [1.083, 4.69, 1.205], [1.971, 9.889, 9.208], [1.15, 0.714, 6.392], [1.186, 9.437, 1.48], [3.966, 2.655, 5.312], [6.196, 9.088, 3.453], [7.642, 3.7, 7.032], [1.198, 9.285, 4.222], [9.923, 2.994, 2.802], [8.87, 10.123, 2.974], [5.025, 3.758, 7.708], [3.834, 8.052, 3.892], [9.385, 8.531, 5.433], [1.758, 1.914, 3.848], [7.512, 6.569, 3.78], [2.948, 4.859, 6.867], [4.389, 8.856, 1.257], [2.133, 6.644, 5.066], [8.113, 5.513, 1.336], [0.947, 7.218, 9.658], [5.884, 6.2, 8.19], [7.479, 3.9, 4.407], [4.614, 7.553, 6.423], [5.44, 6.034, 0.783], [2.903, 2.103, 8.1], [0.274, 6.199, 7.044]]}}, "structure_relaxed_by_dft": {"cubic_cell_side_angstrom": 10.284, "positions_angstrom": {"Al": [[3.546, 3.212, 6.926], [0.687, 3.688, 4.024], [8.939, 1.736, 9.344], [8.227, 7.948, 6.608], [7.637, 3.996, 0.632], [3.296, 6.216, 3.763], [8.296, 5.373, 4.864], [5.124, 7.921, 8.147], [2.992, 2.422, 9.811], [7.432, 2.512, 5.597], [6.466, 2.747, 8.049], [7.427, 5.241, 7.904], [1.926, 0.46, 4.807], [1.0, 0.245, 0.187], [3.151, 8.252, 5.621], [4.502, 9.408, 2.906], [3.302, 2.742, 3.709], [4.17, 7.197, 0.802], [8.417, 6.883, 2.322], [0.265, 3.158, 1.166], [2.215, 8.176, 8.867], [0.11, 2.138, 6.608], [7.317, 9.625, 2.223], [2.847, 4.502, 1.579], [0.146, 9.259, 2.801], [9.973, 6.781, 8.525], [1.407, 5.255, 6.188], [5.285, 1.89, 1.701]], "Mg": [[6.402, 10.275, 7.614], [2.912, 0.223, 7.533], [8.109, 2.285, 2.992], [7.023, 6.801, 10.212], [1.014, 6.662, 1.244], [4.75, 5.555, 6.487], [4.921, 4.873, 9.419], [5.157, 10.066, 10.133], [8.329, 9.164, 9.715], [8.154, 10.177, 4.885], [5.122, 1.025, 5.018], [6.021, 4.65, 3.072], [0.333, 9.27, 6.79], [0.317, 7.248, 4.598], [5.895, 7.58, 4.7]], "O": [[3.318, 4.11, 10.2], [7.292, 1.319, 8.857], [9.559, 0.278, 10.097], [9.238, 8.407, 8.049], [4.205, 3.409, 2.327], [8.986, 1.607, 5.682], [2.1, 8.438, 7.103], [6.16, 1.642, 6.618], [10.084, 7.445, 2.644], [10.059, 2.352, 8.244], [0.889, 3.534, 5.818], [2.997, 6.337, 1.904], [2.343, 4.419, 3.538], [6.799, 4.036, 9.39], [7.859, 8.206, 1.231], [6.914, 1.376, 4.227], [3.477, 10.103, 5.485], [4.337, 0.939, 3.069], [9.007, 2.945, 0.357], [8.501, 6.05, 9.049], [4.878, 5.655, 4.37], [3.735, 7.385, 9.341], [6.466, 0.508, 1.285], [10.025, 5.298, 4.474], [4.613, 9.703, 8.19], [6.551, 8.559, 9.171], [1.467, 1.985, 0.469], [6.951, 9.052, 6.203], [7.784, 6.241, 6.363], [6.671, 3.139, 1.838], [4.378, 1.576, 0.191], [1.084, 4.682, 1.214], [1.964, 9.88, 9.191], [1.151, 0.709, 6.385], [1.201, 9.444, 1.488], [3.971, 2.65, 5.309], [6.181, 9.085, 3.45], [7.631, 3.701, 7.019], [1.2, 9.262, 4.224], [9.917, 2.985, 2.804], [8.865, 10.099, 2.975], [5.019, 3.752, 7.708], [3.826, 8.042, 3.885], [9.374, 8.525, 5.433], [1.761, 1.911, 3.847], [7.512, 6.575, 3.782], [2.953, 4.861, 6.852], [4.389, 8.849, 1.254], [2.129, 6.636, 5.061], [8.104, 5.504, 1.342], [0.942, 7.22, 9.66], [5.876, 6.195, 8.188], [7.466, 3.9, 4.396], [4.611, 7.545, 6.414], [5.437, 6.023, 0.784], [2.894, 2.104, 8.087], [0.275, 6.194, 7.046]]}}, "run_times": ["melt and quench on the learned potential PET-MAD-S 1.6 (with VASP's single points, to correct its pressure), 6 runs (98 to 100 atoms): 5,500 to 12,747 s each on 4 vCPUs (AMD EPYC).", "r²SCAN+rVV10 relaxation in VASP, 6 runs (98 to 100 atoms): 167 to 537 s each on 16 vCPUs (AMD EPYC, Intel Xeon).", "r²SCAN response to a field in VASP, 4 runs (98 to 100 atoms): 718 to 1,243 s each on 16 vCPUs (AMD EPYC).", "r²SCAN+rVV10 force constants in VASP, 4 runs (98 to 100 atoms): 609 to 1,069 s each on 16 vCPUs (AMD EPYC).", "r²SCAN+rVV10 elastic constants in VASP, 6 runs (98 to 100 atoms): 534 to 1,106 s each on 16 vCPUs (AMD EPYC).", "HSE06 levels in VASP, 4 runs (98 to 100 atoms): 93 to 196 s each on 16 vCPUs (AMD EPYC, Intel Xeon).", "r²SCAN optical spectrum in VASP, 4 runs (98 to 100 atoms): 336 to 815 s each on 16 vCPUs (AMD EPYC, Intel Xeon)."]}